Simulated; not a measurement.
{"formula": "NaSmP2S6", "space_group": "P2_1/c", "property": "the band gap in LAK, TASK, mTASK or HLE17, semilocal stand-ins for a hybrid", "method": {"name": "a meta-GGA made for gaps, starting from the crystal as relaxed in r²SCAN", "program": "VASP 6.6.1", "settings": {"functional": "TASK"}, "run_in": "TASK", "in_general": "Each meta-GGA is self-consistent on the ground state's structure and magnetic order, without spin–orbit coupling. Against measured gaps, our mean signed errors for s–p semiconductors and for insulators over 4.5 eV were: TASK +0.1 and −0.5 eV, mTASK +0.4 and +0.5, LAK −0.2 and −2.4, HLE17 −0.3 and −1.7, and r²SCAN −0.6 and −2.5. All were low for oxides with empty d shells, and TASK averaged −0.7 in oxides and fluorides. VASP gives the levels, and our own scripts find the band edges. Any check in GPAW calls Libxc through a wrapper of our own for LAK and HLE17, and makes some of its PAW files afresh.", "caveats": ["Our PAW files hold the 4f electrons of Sm in the core, as those of a trivalent ion, so its 4f moments and levels are left out unless a method treats that shell by name."]}, "structure": {"cell": {"a": 11.722, "b": 7.356, "c": 11.123, "beta": 111.6}, "sites": [["Na", "4e", 0.1425, 0.1114, 0.3764], ["Sm", "4e", 0.3473, 0.611, 0.5898], ["P", "4e", 0.1926, 0.6147, 0.2456], ["P", "4e", 0.3243, 0.1031, 0.7484], ["S", "4e", 0.0869, 0.5056, 0.3316], ["S", "4e", 0.1215, 0.6991, 0.0607], ["S", "4e", 0.2189, 0.2037, 0.131], ["S", "4e", 0.3049, 0.6863, 0.8523], ["S", "4e", 0.4065, 0.1866, 0.9348], ["S", "4e", 0.4492, 0.5207, 0.1868]], "relaxed_in": "r²SCAN", "starting_structure": "a measured one from the Crystallography Open Database"}, "values": {"band_gap_in_TASK_in_eV": 3.76, "excess_of_the_least_direct_gap_over_the_band_gap_in_TASK_in_eV": 0.1}, "notes_on_the_results": {"notes": ["Band gap in TASK, by VASP, on the structure that r²SCAN gave: 3.76 eV, indirect, from a point near k = (0.3, 0.3, −0.36) to the zone-boundary point k = (0, 0, 0.5). The least direct gap is 3.86 eV, at a point near k = (0.4, 0, 0.23). Here k is in the reciprocal axes of the conventional cell.", "Band gap in r²SCAN itself, by our DFT code in the ground state: 3.15 eV, indirect, from a point near k = (0.3, 0.3, −0.36) to a point near k = (0.04, 0, −0.4)."]}, "run_times": {"this_calculation": ["VASP, TASK ground state and band-edge search (40 atoms, 12 k-points): 80 min on 16 vCPUs (AMD EPYC)."]}}